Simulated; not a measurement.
{"formula": "BiNiIrO6", "space_group": "P4_2nm", "property": "refractive index and optical absorption", "method": {"name": "r²SCAN+U by independent particles, moved to HSE06's gap, without excitons, local fields, phonons or spin–orbit coupling", "program": "dft", "known_error": "We have no test on magnets, and in our tests on 54 other crystals with direct gaps over 1.2 eV, it missed the refractive index measured below the gap by 3% on average."}, "notes": ["Spin–orbit coupling, which is left out, may change the gap and this spectrum.", "The onsets share the error of HSE06's gap. In our tests on 44 magnetic insulators of 3d metals, HSE06 missed the measured gap, mostly an edge of absorption, by 0.7 eV on average, and was usually too wide.", "The remaining notes are on the crystal's structure and ground state.", "The magnetic orders were compared without spin–orbit coupling, which is strong on Ir, and can change which is lowest.", "r²SCAN+U can choose the wrong magnetic order, or give one to a crystal that really has none."], "caution": "Some of these results are doubtful; see the notes after them.", "values": {"refractive_index_at_long_wavelengths": 3.1, "electronic_permittivity": 9.62, "refractive_index_at_589_nm": 3.94, "refractive_index_at_589_nm_by_polarisation": {"across c": 3.93, "along c": 3.99}, "birefringence_at_long_wavelengths": 0.565, "birefringence_at_589_nm": 0.054, "abbe_number": null, "onset_of_direct_absorption_at_1_per_μm_eV": 1.55, "onset_above_band_gap_eV": 0.25, "onset_of_direct_absorption_at_10_per_μm_eV": 1.74, "direct_absorption_at_589_nm_per_μm": 21, "efficiency_of_an_ideal_solar_cell_0.5_μm_thick_by_direct_absorption_percent": 25.0}, "structure": {"cell": {"a": 4.68, "c": 9.576}, "sites": [["Bi", "2a", 0, 0, 0], ["Ni", "2a", 0, 0, 0.3307], ["Ir", "2a", 0, 0, 0.6668], ["O", "4c", 0.18, 0.18, 0.503], ["O", "4c", 0.1938, 0.1938, 0.8176], ["O", "4c", 0.2079, 0.2079, 0.171]], "relaxed_in": "r²SCAN+U (U = 2.4 eV on Ni)", "starting_structure": "a calculated one from the Alexandria database"}, "ground_state": {"method": "r²SCAN+U", "program": "dft", "energy_above_hull_meV_per_atom": 9, "magnetic_order": "antiferromagnetic"}, "notes_on_the_results": {"notes": ["Every transition is moved up by 0.99 eV, which makes the least direct gap 1.40 eV, as in HSE06. The band gap in HSE06 is 1.30 eV, and without phonons nothing is absorbed between the two.", "The transition across r²SCAN+U's least direct gap is forbidden or nearly so: its Kane energy 2|p|²/m is under 0.01 eV. The first transition at that point whose mean Kane energy is 1 eV or more lies 0.27 eV higher.", "The polarisations' onsets lie close together: their spread, from where one reaches 1 per μm to where all do, is 0.08 eV.", "Up to 8 eV, the mean ε₂, smoothed, has peaks of 9.8 at 2.2 eV and 11 at 3.4 eV.", "Light of 589 nm lies above the direct gap, so the index there is the real part of a complex one, which we haven't tested and which can change fast with the wavelength. The mean index doesn't rise from 656 nm to 486, where it is 4.03 and 3.30, so it has no Abbe number.", "Sunlight (AM1.5G) offers 35.8 mA/cm² above the band gap of 1.30 eV, of which a film 500 nm thick on a mirror, with no reflection at its front, absorbs 27.2 by direct transitions. With only the radiative loss of a perfect absorber with that gap, a film's efficiency would be 25.0%. That is as uncertain as the absorption near the edge.", "The shift exceeds the gap that it corrects, so the strength of the absorption near the edge is uncertain. Where that absorption is strong, the index is uncertain too, even at long wavelengths. In a magnet one shift for all transitions is crude, and those within an ion's own shell, which colour many such crystals, are missing. With Bi, spin–orbit coupling could lower the edge by anything from almost nothing to about 1.2 eV, depending on which states form it. If p, d or f levels of Bi and Ir form a band edge, spin–orbit coupling mixes them, which can brighten a weak or forbidden transition, though not one that parity forbids.", "HSE06 can hold up moments and open a false gap in a compound of a 4d or 5d metal that is really a metal, as many ruthenates and molybdates are.", "The remaining notes are on the crystal's structure and ground state.", "The ground state's band edges weren't searched for again with spin–orbit coupling, so its gap with that may be too wide.", "The crystal has moments on Ir, which has no U, and in our tests on such compounds the gap in r²SCAN+U was typically a third of HSE06's."]}, "run_times": {"this_property": ["HSE06 single point with band energies (36 atoms, 32 k-points, bands at 3 k-points, spin-polarised): 2.1 min on 32 vCPUs (AMD EPYC).", "r²SCAN+U single point with independent-particle optics, 2 runs (36 atoms, 128 k-points, spin-polarised): 2.4 min (1 k-point for the optics, 81 empty bands) and 37 min (136 empty bands) on 16 vCPUs (AMD EPYC).", "Together these used 12 vCPU-hours."]}}